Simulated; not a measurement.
{"formula": "TiNi", "space_group": "Pm-3m", "property": "the formation energy and the cohesive energy", "method": {"name": "the RPA on formation and cohesion, starting from the crystal as relaxed in r²SCAN", "program": "VASP 6.6.1", "as_run": ["VASP calculated the energy by the RPA, with exact exchange, on r²SCAN's orbitals, for the structure that r²SCAN relaxed, and moved no atom."], "by_quantity": ["formation energy: RPA; from hcp Ti", "cohesive energy: RPA"], "in_general": "Exact exchange plus correlation in the random-phase approximation (RPA), on r²SCAN's orbitals, for the relaxed crystal, its elements and most free atoms, without vibrations. It takes metals and magnets. In our tests it missed 41 measured formation enthalpies by 0.05 eV per atom on average, and r²SCAN by 0.07. Twelve light insulators' cohesive energies were 0.1 to 0.4 eV per atom below the measurements in Goldzak et al. (2022). VASP gives the exchange and correlation energies. In a second check, our DFT code repeats them for the crystal and most elements, but no free atom. Our own scripts combine and extrapolate runs with several cutoffs, k-meshes, boxes and frozen cores.", "caveats": ["The error is judged from the changes with the k-mesh and from tests against a second program. The cohesive energy's error also has an allowance for the free atoms, which is largest, and partly a guess, for an open d shell. Both errors leave out the RPA's own error.", "The RPA's orbitals, r²SCAN's and not PBEsol's, were chosen here partly because they matched measured energies and volumes slightly better, in tests that may have included this crystal."]}, "notes": ["VASP calculated the energy by the RPA, with exact exchange, on r²SCAN's orbitals, for the structure that r²SCAN relaxed, and moved no atom.", "The error is judged from the changes with the k-mesh and from tests against a second program. The cohesive energy's error also has an allowance for the free atoms, which is largest, and partly a guess, for an open d shell. Both errors leave out the RPA's own error. Between two forms of one formula the elements cancel, which usually leaves an error of 0.01 to 0.025 eV per atom. The calculations went as far as 216 k-points for TiNi, with reduced cutoffs on the finest mesh."], "values": {"formation_energy_by_the_RPA_in_eV_per_atom": "-0.33 (from hcp Ti)", "cohesive_energy_by_the_RPA_in_eV_per_atom": 4.76}, "structure": {"cell": {"a": 2.988}, "sites": [["Ti", "1a", 0, 0, 0], ["Ni", "1b", 0.5, 0.5, 0.5]], "relaxed_in": "r²SCAN", "starting_structure": "a calculated one from the Materials Project"}, "notes_on_the_results": {"notes": ["Formation energy by the RPA: −0.33 ± 0.04 eV per atom, from hcp Ti (space group P6_3/mmc) and ferromagnetic fcc Ni (space group Fm-3m), whose energies were found beforehand. r²SCAN makes the moments of metallic Ni too large, so the magnetic part of its energy is the RPA's on PBEsol's orbitals, which in VASP changes the metal's energy by only 0.001 eV for each Ni atom. Solid Ti and Ni are as r²SCAN+rVV10 relaxed them.", "r²SCAN itself gives a formation energy of −0.329 eV per atom, from ω-Ti (space group P6/mmm, lower in r²SCAN than its usual form). From the RPA's forms of the elements it would give about −0.34.", "Cohesive energy by the RPA: 4.76 ± 0.43 eV per atom, from free atoms, without zero-point motion. For comparison, it gives 4.6 ± 0.6 for hcp Ti and 4.3 ± 0.6 for ferromagnetic fcc Ni, in eV per atom.", "r²SCAN itself gives a cohesive energy of 5.00 eV per atom."], "on_the_method": {"uncertainty_of_the_calculation": {"formation energy": "0.04 eV per atom", "cohesive energy": "0.43 eV per atom"}}}, "run_times": {"this_calculation": ["Choice of k-meshes: 1 s on 4 vCPUs (AMD EPYC).", "VASP, r²SCAN ground state (2 atoms, 24×24×24 k-mesh): 59 s on 16 vCPUs (AMD EPYC).", "VASP, RPA@r²SCAN total energy with its ground state (2 atoms, 4×4×4 k-mesh, 460 eV cutoff, all bands, 307 eV response cutoff): 3.1 min on 16 vCPUs (AMD EPYC).", "VASP, RPA@r²SCAN total energy at reduced cutoffs with its ground state, 3 runs (2 atoms, 380 eV cutoff, bands to 220 eV, 150 eV response cutoff): from 56 s (5×5×5 k-mesh) to 3.0 min (6×6×6 k-mesh) on 16 vCPUs, summing to 5.1 min.", "Together these used 2.5 vCPU-hours."]}}